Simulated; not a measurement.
{"formula": "KFeZrS3", "space_group": "Cmcm", "property": "relaxed structure and formation energy", "method": {"name": "r²SCAN", "program": "dft", "known_error": "On magnetic metals in our tests, it missed measured formation enthalpies by 0.08 eV per atom and volumes by 2% on average. Its competing phases and elements may have used any of our builds. Put on one zero, their energies agreed within 0.13 meV per atom in nine of ten, but about one magnetic run in fifty ended in another state."}, "notes": ["A learned potential took the relaxation's first steps, and DFT finished it. No distortion of lower symmetry was looked for, except any that an order of spins or orbitals brings, so the crystal may be unstable against one.", "The hull is built from a list of measured and predicted phases of these elements, in the same method. Most of those were relaxed by a learned potential and then loosely by DFT, which in a few left the potential's cell as it was.", "In our tests the cohesive energies of 22 transition metals missed by 0.4 eV per atom on average, and a compound carries its elements' errors in proportion.", "A label such as S1 counts that element's sites, in the structure's order.", "Without a U, r²SCAN can turn an insulating sulfide or selenide with moments into a metal, as r²SCAN did GaV₄S₈ in our tests, though most such metals had no gap in HSE06 either.", "r²SCAN can give a metal moments that are too large, or that the real one lacks, and can choose the wrong order."], "caution": "Some of these results are doubtful; see the notes after them.", "structure": {"cell": {"a": 3.75, "b": 14.321, "c": 9.773}, "sites": [["K", "4c", 0, 0.2554, 0.25], ["Fe", "4c", 0, 0.5297, 0.25], ["Zr", "4a", 0, 0, 0], ["S", "4c", 0, 0.9319, 0.25], ["S", "8f", 0, 0.3799, 0.5574]], "relaxed_in": "r²SCAN", "before_relaxation": {"source": "a calculated one from the Alexandria database", "space_group": "Cmcm", "cell": {"a": 3.728, "b": 14.532, "c": 9.787}, "sites": [["K", "4c", 0, 0.2549, 0.25], ["Fe", "4c", 0, 0.5295, 0.25], ["Zr", "4a", 0, 0, 0], ["S", "4c", 0, 0.9328, 0.25], ["S", "8f", 0, 0.3806, 0.5595]]}}, "values": {"formation_energy_eV_per_atom": -1.439, "energy_above_hull_meV_per_atom": 0, "cohesive_energy_eV_per_atom": 4.78, "band_gap_eV": 0.0, "states_at_fermi_level_per_eV_per_atom": 0.25, "unenhanced_sommerfeld_coefficient_mJ_per_K2_per_mol_of_atoms": 0.58, "density_g_per_cm3": 3.57, "volume_Å3_per_atom": 21.87, "magnetic_order": "ferromagnetic", "kind_of_order_is_decided_in_this_method": false, "net_moment_μB_per_formula_unit": 3.0, "dimensions_of_bonding": 3, "is_polar": false, "nearest_neighbours_Å": {"Fe–S": 2.28, "Zr–S": 2.61, "K–S": 3.15}, "neighbours": {"K": "8 S (2 at 3.15, 4 at 3.29 and 2 at 3.49 Å)", "Fe": "4 S (2 at 2.28 and 2 at 2.34 Å) and 4 Zr at 3.11 Å [FeS₄ tetrahedron]", "Zr": "6 S (4 at 2.61 and 2 at 2.63 Å) and 4 Fe at 3.11 Å [ZrS₆ octahedron]", "S1": "2 Fe at 2.34 Å (106° apart), 2 Zr at 2.63 Å and 2 K at 3.15 Å", "S2": "1 Fe at 2.28 Å, 2 Zr at 2.61 Å and 3 K (2 at 3.29 and 1 at 3.49 Å)"}, "shortest_distances_of_other_pairs_Å": {"K–Fe": 3.74, "K–K": 3.75, "Fe–Fe": 3.75, "Zr–Zr": 3.75}, "lowest_mixture_of_other_formulas": [{"formula": "KZr2S4", "space_group": "Pmmn", "share_of_atoms": 0.583, "formation_energy_eV_per_atom": -1.858, "structure_is_by_analogy": true}, {"formula": "K2Fe3S4", "space_group": "P2/c", "share_of_atoms": 0.375, "formation_energy_eV_per_atom": -0.947, "structure_is_by_analogy": true}, {"formula": "Fe", "share_of_atoms": 0.042}], "energy_above_that_mixture_meV_per_atom": 0}, "notes_on_the_results": {"notes": ["The states at the Fermi level are averaged over about 0.1 eV. Its bands overlap so little that this average may be what gives it most of them, so they and the Sommerfeld coefficient are only rough.", "Through its 4 S, Fe shares edges with 4 Zr, and corners with 2 Fe (Fe–S–Fe 106°). Through its 6 S, Zr shares edges with 4 Fe and 2 Zr, and corners with 2 Zr (Zr–S–Zr 136°). That count leaves out K.", "The formation energy is relative to bcc K, ferromagnetic bcc Fe, ω-Zr (lower in r²SCAN than its usual form) and orthorhombic S₈.", "Another structure of this formula, one from OQMD in space group P2_1/m, lies 4 meV per atom below the crystal, which counts as a tie, and its volume is about 3% larger.", "The magnetic order is undecided, since the lowest states are too close to rank with confidence.", "It has no gap, as the valence and conduction bands overlap, by at least 0.10 eV."]}, "run_times": {"relaxation_and_ground_state": ["The learned potential PET-OMat, first guess at the structure, which DFT may not use (12 atoms): 9 s on 4 vCPUs (AMD EPYC).", "r²SCAN single point, 5 runs (12 atoms): from 6 s (120 k-points, light settings) to 33 s (120 k-points, spin-polarised, light settings) on 4 vCPUs, summing to 95 s.", "r²SCAN single point, 14 runs (spin-polarised): from 5 s (12 atoms, 160 k-points, light settings) to 74 s (24 atoms, 270 k-points) on 16 vCPUs, summing to 5.9 min.", "r²SCAN relaxation, 2 runs (spin-polarised): 10 s (12 atoms, 144 k-points, 6 steps) and 17 s (24 atoms, 45 k-points, 5 steps) on 16 vCPUs (AMD EPYC).", "r²SCAN single point with band energies, 4 runs (12 atoms, 540 k-points, spin-polarised): from 17 s (bands at 8 k-points) to 54 s (bands at 34 k-points) on 16 vCPUs (Intel Xeon), summing to 2.3 min.", "Together these used 2.4 vCPU-hours."]}}